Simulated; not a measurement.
{"formula": "ZnAl2GeN4", "space_group": "I-42m", "property": "band gap", "method": {"name": "HSE06, without phonons or spin–orbit coupling, but for the values that name the coupling", "program": "dft"}, "structure": {"cell": {"a": 4.461, "c": 8.725}, "sites": [["Zn", "2a", 0, 0, 0], ["Al", "4d", 0, 0.5, 0.25], ["Ge", "2b", 0, 0, 0.5], ["N", "8i", 0.2334, 0.2334, 0.3693]], "relaxed_in": "r²SCAN", "starting_structure": "a calculated one from the Alexandria database"}, "values": {"band_gap_eV": 4.23, "gap_type": "direct", "valence_top_at": "Γ", "conduction_bottom_at": "Γ", "least_direct_gap_eV": 4.23, "band_gap_with_spin_orbit_eV": 4.23}, "ground_state": {"method": "r²SCAN", "program": "dft", "energy_above_hull_meV_per_atom": 9, "band_gap_eV": 3.37, "magnetic_order": "none"}, "notes_on_the_results": {"notes": ["Spin–orbit coupling doesn't change the gap in r²SCAN on this structure, and so is taken not to change HSE06's."], "on_the_method": {"known_error": "In our tests on crystals other than halides to which it gave 4 to 6 eV, HSE06 missed 14 measured band gaps by 0.4 eV on average, nearly always too narrow, and 28 edges of absorption by as much, either way."}}, "run_times": {"this_property": ["HSE06 single point (8 atoms, 75 k-points): 26 s on 16 vCPUs (AMD EPYC).", "r²SCAN+SOC single point with band energies (8 atoms, 5×5×5 k-mesh, with a search for the band edges): 10 s on 16 vCPUs (AMD EPYC).", "Together these used 9.6 vCPU-minutes.", "Of these, the runs added for a study of the band edges with spin–orbit coupling used 2.7 vCPU-minutes."]}}